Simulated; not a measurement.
{"formula": "Y2Ag2US6", "space_group": "C2/m", "property": "band gap", "method": {"name": "HSE06, without phonons or spin–orbit coupling", "program": "dft", "known_error": "We have no test on such magnets, and in our tests on four magnetic dioxides of actinides HSE06 missed the measured gap by 0.3 eV on average."}, "notes": ["The least direct gap is taken within one spin.", "HSE06's band edges were sought on its k-mesh, at points where the ground state's bands lie at or near their edges, and where its own levels pointed to a narrower gap. So a place that symmetry doesn't fix is usually taken from those bands, and is only rough.", "Spin–orbit coupling, which is left out, splits a partly filled f shell, and may change this gap markedly.", "Coordinates of k are in the reciprocal axes of the conventional cell.", "The remaining notes are on the crystal's structure and ground state.", "A partly filled 5f shell has several states in r²SCAN, and a calculation can end in one that is up to 0.1 eV per atom above the lowest, with another gap and another ranking of the magnetic orders. An order of the 5f electrons can distort a crystal far more here than it really does: in our tests it strained a cubic one by 3.5%.", "The ground state's moments on uranium are the spins alone, without the orbital moments that spin–orbit coupling brings. The real moments on uranium, and their order, may be quite different, or they may vanish.", "r²SCAN puts the filled 5f levels of uranium too high and the empty ones too low, so the real gap may be much wider than r²SCAN's.", "r²SCAN can choose the wrong magnetic order, or give one to a crystal that really has none."], "caution": "Some of these results are doubtful; see the notes after them.", "structure": {"cell": {"a": 7.014, "b": 12.112, "c": 6.529, "beta": 85.15}, "sites": [["Ag", "4i", -0.2258, 0, 0.0576], ["Y", "4h", 0, 0.3305, 0.5], ["U", "2c", 0, 0, 0.5], ["S", "4i", 0.3558, 0, 0.281], ["S", "8j", 0.1488, 0.1639, 0.7211]], "relaxed_in": "r²SCAN", "starting_structure": "a calculated one from the Alexandria database"}, "values": {"band_gap_eV": 2.42, "gap_type": "indirect", "valence_top_at": "near k = (0.56, 0.01, −0.35)", "conduction_bottom_at": "zone-boundary point k = (0.5, 0.5, 0.5)", "least_direct_gap_eV": 2.51, "least_direct_gap_at": "zone-boundary point k = (0.5, 0.5, 0.5)", "band_gap_with_spin_orbit_eV": null}, "ground_state": {"method": "r²SCAN", "program": "dft", "energy_above_hull_meV_per_atom": 18, "band_gap_eV": 0.79, "band_gap_with_spin_orbit_eV": 0.72, "magnetic_order": "ferromagnetic", "kind_of_order_is_decided_in_this_method": false}, "notes_on_the_results": {"notes": ["At their nearest, the two edges' k-points lie 0.30 Å⁻¹ apart.", "Both edges belong to the majority spin.", "HSE06's state is the lower of two that were found with the d or f orbitals filled differently, by 4 meV per atom.", "HSE06 with spin–orbit coupling isn't set up here for magnets. The change that the coupling makes in r²SCAN would leave a gap of 2.36 eV, but what it does to this partly filled shell there needn't hold in HSE06.", "The remaining notes are on the crystal's structure and ground state.", "The magnetic order is undecided, since the lowest states are too close to rank with confidence."]}, "run_times": {"this_property": ["HSE06 single point with band energies, 2 runs (11 atoms, 36 k-points, bands at 7 k-points, spin-polarised): 6.4 to 7.5 min each on 16 vCPUs (Intel Xeon).", "PBEsol+U single point, 2 runs (11 atoms, 12 k-points, spin-polarised): 10 to 36 s each on 4 vCPUs (Intel Xeon).", "PBEsol+U search for the lowest filling of the orbitals (11 atoms, 12 k-points, spin-polarised, light settings): 59 s on 4 vCPUs (Intel Xeon).", "Together these used 3.8 vCPU-hours."]}}